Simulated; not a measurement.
{"step": "Ta(N(CH3)2)5* + H* → Ta(N(CH3)2)4* + HN(CH3)2*", "face": "Al₃Ta(110)", "about": "Part of a network of reactions for the thermal atomic layer deposition of Al3Ta on itself. The slab was cut from the crystal at rev-vdW-DF2's lattice (a = 3.846, c = 8.550 Å), and is 8.1 Å thick, with its lowest 57% of atoms held and Al outermost. In rev-vdW-DF2 it had the lowest surface energy of 23 endings of 9 low-index faces that aren't polar, each in its smallest cell, at chemical potentials midway between those of the film's equilibria with its two neighbouring solids. In rev-vdW-DF2's tests of this slab with Cl, CO and an adatom, a finer k-mesh than the energies' moved an energy of adsorption by up to 0.01 eV (0.7%), a wider cell (where the site was the same) by 0.01 eV (0.6%), and more held layers by 0.04 eV (2.3%), where the percentages are of those energies' mean size.", "method": "Plane-wave PAW DFT in our DFT code. rev-vdW-DF2 made the structures and vibrations, from starts that learned potentials proposed, and r²SCAN+rVV10, optB88-vdW and RPBE are single points on those structures. optB88-vdW is close kin to rev-vdW-DF2, so their agreement shows little, and RPBE has no dispersion, so it binds large fragments too weakly. A star marks what is adsorbed. Each fragment is alone in its cell on a clean face, where a film that grows is crowded and rough. Energies are electronic, with no zero-point energy unless they say so. The slab is Al88Ta24, with its lowest 64 atoms held, in a cell of 1.86 nm² by 30 Å, with a dipole correction. Its k-mesh is 2×2 shifted for structures and 3×3 shifted for energies, which are extrapolated from a Gaussian smearing of 0.2 eV. Each energy had a search for lower electronic states. rev-vdW-DF2's also tested for a magnet, and the other methods have spin only where it found one. Wavenumbers are with the slab held still, so by the reduced mass the stretch of a bond to one of its atoms is too low, by up to about half where that atom is much the lighter. Reactants and products are each at their lowest found, and apart, from runs that aren't among those timed here. For a metal complex that any cycle doses, a whole silane, H2, O2, O3 and N2O, that is only among the forms in which it lands from the gas. Atoms count as bonded within 1.22 times the sum of their covalent radii plus 0.1 Å, and hollows of different stacking aren't told apart.", "search": "The learned potential PET-MAD began 36 scans and 80 guesses with the bonds half made, and refined the lowest. Another learned potential climbed from 32 copies of the lowest tops. DFT tried 3 of the lowest paths, and a lower one may exist. Moves between sites and conformers are taken to be faster than the step. One calculator jumped between all these structures, which is the likely cause of any warning on its trajectory's energy.", "known_errors": ["Against 15 barriers of small molecules on Ru, Rh, Ir and NiAl, derived from measurements (three are those of functionals that match molecular beams, one of them RPBE), the mean absolute error was 0.41 eV (46% of the mean size) in rev-vdW-DF2, 0.50 (55%) in r²SCAN+rVV10, 0.35 (39%) in optB88-vdW and 0.16 (18%) in RPBE. On average rev-vdW-DF2 put the 7 from the gas 0.56 eV (77%) too low, the 5 splittings on the surface 0.29 eV (31%) too low and the 3 recombinations 0.28 eV (22%) too high. In rev-vdW-DF2, 29 differences between them of over 0.2 eV (0.87 on average) were 58% off, and 86% had the right sign. So rev-vdW-DF2 missed our pass mark (0.2 eV and 25%, with differences under 50% off and 85% right in sign). RPBE met it. Trends between faces are barely tested. No measured case had a halogen, a precursor or a large ligand, or was on Mo or a silicide.", "In all 26 whole reactions that were checked against tabulated enthalpies (of metal halides, carbonyls and RuO₄), all four methods put the way from the gaseous precursor to the film too far uphill, by a mean 1.6 to 1.9 eV a molecule (47% to 57% of the mean size). Their spread doesn't show this error, and how it's shared among the steps is unknown.", "A random 162 steps were searched again on PET-MAD alone, about three times as hard and from another seed. In rev-vdW-DF2 its top was over 0.1 eV lower (about 14% of a typical barrier) in 24, and that much higher in 11. Only 10 of the lower ones were converged saddles that lead to the products, and those were at most 0.5 eV lower.", "As a test of the program alone, VASP made r²SCAN+rVV10 single points on the same structures for 1099 steps of smaller fragments without spin. Its barriers differed from our DFT code's by a mean 0.004 eV (0.6% of their mean size), and by at most 0.03."], "outcome": "The top is a saddle that was converged on DFT's forces, with a negative curvature along its mode. DFT relaxations from its two sides gave the structures before and after it. Those could stop at 0.05 eV/Å, so either may be a shelf and no true minimum. It's the highest point of a path of several stages, not all of which DFT followed.", "reaction_energy_eV": {"rev-vdW-DF2": -1.88, "r²SCAN+rVV10": -2.12, "optB88-vdW": -1.68, "RPBE": -0.79, "range": "1.33 eV, 82% of their mean size (0.44 eV without RPBE)", "signs": "agree"}, "in_rev-vdW-DF2": {"apart": {"Ta(N(CH3)2)5*": "no bond to the slab", "H*": "H to 2 Al", "Ta(N(CH3)2)4*": "Ta to 4 Al and 1 Ta; N to 1 Al (×2)", "HN(CH3)2*": "N to 1 Al"}, "along_the_path": {"before": {"eV_against_the_top_on_the_structures_mesh": -0.9, "parting_Ta1–N42_Å": 2.07, "forming_N42–H47_Å": 2.86, "bonded": "H to 1 Al"}, "top": {"eV_against_the_top_on_the_structures_mesh": 0.0, "parting_Ta1–N42_Å": 2.17, "forming_N42–H47_Å": 1.47, "bonded": "H to 1 Al"}, "after": {"eV_against_the_top_on_the_structures_mesh": -0.61, "parting_Ta1–N42_Å": 2.36, "forming_N42–H47_Å": 1.04, "bonded": "no bond to the slab"}}, "at_the_top": {"bonds_to_the_slab_Å": {"H47–Al(s)": [1.88]}, "own_bonds_Å": {"Ta1–N6": 2.05, "C2–N6": 1.47, "N6–C7": 1.45, "Ta1–N15": 2.04, "C11–N15": 1.45, "N15–C16": 1.46, "Ta1–N24": 1.98, "C20–N24": 1.46, "N24–C25": 1.45, "Ta1–N33": 2.02, "C29–N33": 1.46, "N33–C34": 1.46, "Ta1–N42": 2.17, "C38–N42": 1.48, "N42–C43": 1.47}, "bader_charge_e": -0.14, "bader_charges_e": {"Ta1": 2.5, "C2": 0.32, "N6": -1.13, "C7": 0.32, "C11": 0.32, "N15": -1.12, "C16": 0.33, "C20": 0.34, "N24": -1.15, "C25": 0.35, "C29": 0.33, "N33": -1.14, "C34": 0.32, "C38": 0.3, "N42": -1.05, "C43": 0.3}, "work_function_eV": {"clean": 4.01, "with_it": 2.94}, "largest_move_of_a_slab_atom_Å": 0.19, "wavenumbers_cm-1": "1148i 20 26 35 44 47 52 65 89 102 109 111 117 128 133 155 159 166 177 188 207 208 212 217 226 236 238 244 251 257 263 269 275 282 301 308 319 322 327 338 354 391 399 442 510 521 528 539 542 808 911 925 939 946 964 998 1014 1023 1025 1037 1041 1054 1057 1064 1067 1070 1106 1110 1110 1114 1118 1119 1119 1122 1127 1139 1197 1215 1218 1225 1243 1372 1374 1375 1380 1388 1399 1399 1399 1407 1409 1411 1412 1418 1419 1423 1425 1427 1428 1432 1432 1434 1436 1439 1440 1444 1449 1450 1454 1457 1461 2786 2818 2834 2854 2859 2866 2868 2870 2874 2879 2884 2890 2902 2903 2908 2910 2912 2919 2937 2965 3001 3003 3008 3013 3021 3028 3034 3043 3046 3059", "structure_Å": "Ta1 0.00 0.00 4.50; C2 -1.52 -2.49 5.13; H3 -1.16 -3.42 5.62; H4 -1.78 -1.76 5.91; H5 -2.45 -2.75 4.58; N6 -0.50 -1.97 4.22; C7 -0.26 -2.95 3.18; H8 0.43 -2.58 2.41; H9 0.15 -3.90 3.60; H10 -1.21 -3.22 2.67; C11 0.25 2.87 3.28; H12 -0.49 2.44 2.58; H13 1.15 3.14 2.69; H14 -0.16 3.83 3.67; N15 0.57 1.96 4.36; C16 1.55 2.58 5.24; H17 2.45 2.90 4.68; H18 1.13 3.50 5.70; H19 1.87 1.90 6.04; C20 0.83 -1.12 7.18; H21 1.64 -0.72 7.83; H22 1.27 -1.84 6.48; H23 0.12 -1.67 7.84; N24 0.16 -0.04 6.48; C25 -0.47 0.90 7.39; H26 -1.25 0.40 8.00; H27 0.27 1.33 8.09; H28 -0.94 1.73 6.84; C29 -2.51 1.80 4.29; H30 -2.80 2.38 3.39; H31 -1.86 2.43 4.91; H32 -3.44 1.59 4.85; N33 -1.85 0.55 3.92; C34 -2.78 -0.24 3.10; H35 -2.30 -1.14 2.71; H36 -3.13 0.36 2.23; H37 -3.68 -0.52 3.69; C38 2.81 0.48 3.06; H39 2.33 1.35 2.59; H40 3.52 0.06 2.32; H41 3.38 0.81 3.94; N42 1.81 -0.54 3.43; C43 2.54 -1.77 3.75; H44 3.42 -1.54 4.37; H45 2.91 -2.24 2.81; H46 1.91 -2.50 4.28; H47 1.35 -0.76 2.05; Al(s) 1.13 -0.68 0.19"}}, "notes": ["Ta(N(CH3)2)5* is taken as it lands from the gas, with no full bond from its Ta to the slab. A form with one may be much lower, and may be the one in which it lands on another face.", "Whatever has over nine atoms other than H is in a wider cell than the rest. Each energy is taken against its own cell's clean slab."], "notes_on_the_results": {"doubts": ["The minimum just before the top, with the reactants side by side, lies 0.12 eV below them apart, so the barrier from there is that much higher."]}, "run_times": ["a search for a fragment's poses with the learned potential PET-MAD (158 atoms): 2,022 s on 16 vCPUs (AMD EPYC).", "a search for a step's saddles with the learned potential PET-MAD (159 atoms): 7,519 s on 16 vCPUs (AMD EPYC).", "rev-vdW-DF2 search for a saddle and its ends in our DFT code, with the learned potential PET-MAD choosing the steps (159 atoms): 8,271 s on 16 vCPUs (AMD EPYC).", "rev-vdW-DF2 relaxation of a slab in our DFT code (112 atoms): 74 s on 16 vCPUs (AMD EPYC).", "rev-vdW-DF2 single point on a slab in our DFT code, with a search for lower electronic states, 2 runs (112 atoms): 42 to 542 s each on 16 vCPUs (AMD EPYC, Intel Xeon).", "r²SCAN+rVV10 single point on a slab in our DFT code, with a search for lower electronic states, 2 runs (112 to 159 atoms): 716 to 738 s each on 16 vCPUs (Intel Xeon).", "optB88-vdW single point on a slab in our DFT code, with a search for lower electronic states, 2 runs (112 to 159 atoms): 254 to 445 s each on 16 vCPUs (Intel Xeon).", "RPBE single point on a slab in our DFT code, with a search for lower electronic states, 2 runs (112 to 159 atoms): 93 to 116 s each on 16 vCPUs (AMD EPYC, Intel Xeon).", "searches for saddles and their ends with a learned potential, and not DFT (159 atoms): 22 s on one shared H100.", "a run of our DFT code that needed more memory (159 atoms): 285 s on 16 vCPUs (Intel Xeon).", "rev-vdW-DF2 single point on a slab in our DFT code, with a search for lower electronic states (159 atoms): 697 s on 32 vCPUs (Intel Xeon).", "rev-vdW-DF2 force constants of an adsorbate by finite differences in our DFT code, 8 runs (159 atoms): 1,136 to 3,587 s each on 16 vCPUs (AMD EPYC, Intel Xeon)."]}